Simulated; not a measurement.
{"formula": "Sr2TiO4", "space_group": "I4/mmm", "property": "point defect", "of": {"defect": "Ti on Sr's site"}, "method": {"name": "DD-RSH-CAM supercell at one k-point, with the atoms held where r²SCAN left them after a search in PBEsol, and corrected for its size", "program": "Our DFT code for the hybrid's energies, with VASP 6.6.1 for the search and the defect's orbitals, our DFT code for the band gap and the permittivities, and pydefect 0.10.1 for the correction", "known_error": "This sort of defect wasn't checked systematically, but donors' levels deeper than 0.1 eV were 0.4 eV from measured ones on average, and anion vacancies' 0.2 eV. Those checks against measurement, and any on this hybrid's levels in the notes, took its energies from VASP, and weren't repeated with our DFT code's, which are used here."}, "notes": ["Charges from +2 to 0 were calculated, in a supercell of 63 atoms whose images lie 10.4 Å apart. There, at one mean-value k-point, away from Γ, VASP relaxed ten defect structures with PBEsol, and then, with r²SCAN, the best at each charge that the defect held. A relaxation stops, often at its first step in the second functional, once it is predicted to gain under 4 meV more in the first or 8 meV in the second, and that gain is counted. One that runs out of steps may have up to 50 meV left. The size correction (after Kumagai and Oba) uses a static permittivity of 19 to 80 by axis.", "Where Ti has a partly filled d or f shell, its levels are less sure, since its structures and spins are r²SCAN's, and a hybrid too can misplace such a shell.", "The remaining notes are on the crystal's structure and ground state.", "The gap in r²SCAN is typically 20 to 30% too narrow, by our tests."], "caution": "Some of these results are doubtful; see the notes after them.", "structure": {"cell": {"a": 3.889, "c": 12.584}, "sites": [["Sr", "4e", 0, 0, 0.3547], ["Ti", "2a", 0, 0, 0], ["O", "4c", 0, 0.5, 0], ["O", "4e", 0, 0, 0.1579]], "relaxed_in": "r²SCAN", "starting_structure": "a measured one from the Crystallography Open Database"}, "values": {"host_band_gap_eV": 4.83, "stable_charges": [2, 1, 0], "further_charges_may_be_stable": true, "transition_levels": [{"charges": "+2/+1", "above_valence_band_eV": 4.09, "below_conduction_band_eV": 0.74}, {"charges": "+1/0", "above_valence_band_eV": null, "below_conduction_band_eV": null}]}, "ground_state": {"method": "r²SCAN", "program": "our DFT code", "energy_above_hull_meV_per_atom": 0, "magnetic_order": "none"}, "notes_on_the_results": {"notes": ["VASP then ran DD-RSH-CAM on three of the defect's structures and on the perfect cell, with the atoms held. Those are the states that were stable in r²SCAN or might become so, and the hybrid hasn't tested any other charge. The valence-band top is the perfect cell's highest level, moved by r²SCAN's step from its k-point to the true top, and the gap of 4.8 eV is DD-RSH-CAM's by our DFT code. DD-RSH-CAM's share of exact exchange falls from 100% at short range to 22% at long range, which is the inverse of the crystal's electronic permittivity, and is half way between at 0.3 Å. Where a band edge is made of d levels whose shell isn't full, DD-RSH-CAM's gap can be far too wide: by 1 to 3 eV in the monoxides from MnO to NiO (Liu et al., 2020, J. Phys.: Condens. Matter 32, 015502). In our tests it is 0.7 eV too wide in TiO₂, whose shell is empty, and in LiCoO₂, whose cobalt has no moment, it is 6.5 eV where HSE06 gives 4.2. Our DFT code then ran each of VASP's DD-RSH-CAM supercells again, with its own PAW files, starting from VASP's spins, and sought no other spin. The hybrid's energies and forces, the potentials for its size corrections and the perfect cell's levels are all our DFT code's. VASP's runs give only the shapes and heights of the defect's orbitals, which decide whether a state counts, and the atoms' shares of the spin.", "As the Fermi level rises through the gap, the defect's charge goes from +2 to +1, then 0. (+2/+1) lies 4.09 eV above the valence-band top and 0.74 eV below the conduction-band bottom. (+1/0) isn't settled: at a charge of 0, a further electron may well be held like the one before it, but this method can't show by how much. It isn't known whether the defect can turn negative.", "Counting from the valence-band top, the study from r²SCAN's energies, in HSE06's gap of 3.5 eV, has (+2/+1) at 3.38 eV; (+1/0) not settled. That puts (+2/+1) 0.14 eV below HSE06's conduction-band bottom. That study's energy at a charge of +1 isn't plain r²SCAN's, whose self-interaction tends to spread a carrier. The trapped electron's energy is taken from its orbital, as calculated in the same structure without that carrier. That study's figures are by VASP.", "At a charge of +2, it has 4 O at 1.81 to 1.97 Å, where Sr had 9 O at 2.48 to 2.75 Å (of which 5 O are now 3.04 to 3.36 Å away), and lies 0.6 Å off the site, and 2 O atoms have moved 0.8 Å towards the defect's site. At a charge of +1, with one unpaired electron and 92% of the atoms' spin on one Ti, it has 4 O at 1.96 to 2.05 Å, where Sr had 9 O at 2.48 to 2.75 Å (of which 5 O are now 2.98 to 3.33 Å away), and lies 0.6 Å off the site, and 2 O atoms have moved 0.7 Å towards the defect's site.", "At a charge of +2, DD-RSH-CAM leaves a force of 1.5 eV/Å, net of any in the perfect cell, on an atom, so that state might gain up to some tenths of an eV by relaxing.", "Places off the site weren't searched at a charge of +2, and so small an ion may lie lower at one. Only the nearest neighbours are listed, so longer bonds may be left out.", "The remaining notes are on the crystal's structure and ground state.", "Learned potentials relaxed some other structures of this formula and put them higher, and DFT didn't calculate them, so one may still be lower."]}, "run_times": {"this_property": ["Our DFT code, r²SCAN DFPT permittivity and Born charges with their ground state (7 atoms, 147 k-points, further k-points of its own for the field's response): 12 s on 4 vCPUs (Intel Xeon 6975P-C).", "Our DFT code, RPA@r²SCAN dielectric matrix at one q-point with its ground state (7 atoms, 9 k-points, 854 empty bands, 150 eV screening cutoff): 9 s on 4 vCPUs (AMD EPYC).", "Our DFT code, DD-RSH-CAM single point (7 atoms, 147 k-points): 16 s on 16 vCPUs (AMD EPYC).", "Our DFT code, DD-RSH-CAM's screened stand-in single point with band energies (7 atoms, 147 k-points, bands at 4 k-points): 43 s on 16 vCPUs (AMD EPYC).", "Our DFT code, r²SCAN single point (7 atoms, 100 k-points): 4 s on 4 vCPUs (Intel Xeon 6975P-C).", "Our DFT code, HSE06 single point with band energies (7 atoms, 147 k-points, bands at 4 k-points): 29 s on 16 vCPUs (AMD EPYC).", "Our DFT code, r²SCAN single point with band energies (7 atoms, 243 k-points, bands at 4 k-points): 5 s on 4 vCPUs (AMD EPYC).", "Our DFT code, r²SCAN DFPT Γ-point phonons, permittivity and Born charges with their ground state (7 atoms, 147 k-points, further k-points of its own for the field's response): 22 s on 4 vCPUs (Intel Xeon 6975P-C).", "pydefect, finite-size charge corrections, 18 runs: 2 to 5 s each on 4 vCPUs (AMD EPYC), summing to 50 s.", "Our DFT code, DD-RSH-CAM single point of a supercell, 4 runs (63 atoms, 1 k-point): from 5.1 min to 19 min (spin-polarised) on 4 vCPUs (Intel Xeon), summing to 47 min.", "Its runs, timed or not, include those on the perfect crystal, and the semilocal search for the defect's structures."]}}